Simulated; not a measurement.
{"formula": "K2AcUSe4", "space_group": "P2/m", "property": "relaxed structure and formation energy", "method": {"name": "r²SCAN+rVV10", "program": "dft", "known_error": "On compounds of Pa to Cm in our tests, with or without rVV10, it missed over 50 measured formation enthalpies by 0.07 to 0.08 eV per atom and 147 volumes by 2.2% on average."}, "notes": ["A learned potential took the relaxation's first steps, and DFT finished it. No distortion of lower symmetry was looked for, except any that an order of spins or orbitals brings, so the crystal may be unstable against one.", "The values with spin–orbit coupling rest on a further run, with no atom moved and the spins started along c. All the others leave it out. With Pa to Cm we haven't tested the coupling's effect on the formation energy against measurement, and it can differ much between functionals and between programs.", "The hull is built from a list of measured and predicted phases of these elements, in the same method. Most of those were relaxed by a learned potential and then loosely by DFT, which in a few left the potential's cell as it was.", "In our tests the cohesive energies of Th to Cm missed by up to 1 eV per atom.", "A label such as K1 counts that element's sites, in the structure's order.", "The formation energy is relative to bcc K, fcc Ac, α-U and trigonal Se.", "Our list of phases has no other structure of this formula, so none was compared.", "A partly filled 5f shell has several states in r²SCAN, and a calculation can end in one that is up to 0.1 eV per atom above the lowest, with another gap and another ranking of the magnetic orders.", "The moments on uranium are the spins alone, without the orbital moment, which opposes the spin and is usually as large or larger. The real moments on uranium, and their order, may be quite different, or they may vanish.", "Actinium and uranium have no stable isotopes, so this crystal is radioactive.", "With spin–orbit coupling a gap in r²SCAN+rVV10 is usually too narrow, so it needn't be nearer the real one than the gap without.", "r²SCAN+rVV10 can choose the wrong magnetic order, or give one to a crystal that really has none."], "caution": "Some of these results are doubtful; see the notes after them.", "structure": {"cell": {"a": 7.68, "b": 4.424, "c": 7.998, "beta": 108.62}, "sites": [["K", "1a", 0, 0, 0], ["K", "1e", 0.5, 0.5, 0], ["Ac", "1f", 0, 0.5, 0.5], ["U", "1g", 0.5, 0, 0.5], ["Se", "2m", 0.2519, 0, 0.7211], ["Se", "2n", 0.2725, 0.5, 0.2851]], "relaxed_in": "r²SCAN+rVV10", "before_relaxation": {"source": "a calculated one from the Alexandria database", "space_group": "P2/m", "cell": {"a": 7.681, "b": 4.418, "c": 8.134, "beta": 108.28}, "sites": [["K", "1a", 0, 0, 0], ["K", "1e", 0.5, 0.5, 0], ["Ac", "1f", 0, 0.5, 0.5], ["U", "1g", 0.5, 0, 0.5], ["Se", "2m", 0.2539, 0, 0.717], ["Se", "2n", 0.2786, 0.5, 0.2918]]}}, "values": {"formation_energy_eV_per_atom": -1.85, "energy_above_hull_meV_per_atom": 13, "cohesive_energy_eV_per_atom": 4.66, "band_gap_eV": 0.18, "gap_is_direct": false, "least_direct_gap_eV": 0.21, "density_g_per_cm3": 5.54, "volume_Å3_per_atom": 32.19, "magnetic_order": "ferromagnetic", "kind_of_order_is_decided_in_this_method": false, "net_moment_μB_per_formula_unit": 3.0, "formation_energy_with_spin_orbit_eV_per_atom": -1.832, "band_gap_with_spin_orbit_eV": 0.0, "dimensions_of_bonding": 3, "is_polar": false, "nearest_neighbours_Å": {"U–Se": 2.99, "Ac–Se": 3.09, "K–Se": 3.28}, "neighbours": {"K1": "6 Se (4 at 3.38 and 2 at 3.39 Å) [KSe₆ octahedron, angles 82 to 98°]", "K2": "6 Se (4 at 3.28 and 2 at 3.29 Å) [KSe₆ octahedron, angles 81 to 99°]", "Ac": "6 Se (4 at 3.09 and 2 at 3.10 Å) [AcSe₆ octahedron, angles 85 to 95°]", "U": "6 Se (2 at 2.99 and 4 at 3.00 Å) [USe₆ octahedron, angles 85 to 95°]", "Se1": "1 U at 2.99 Å, 2 Ac at 3.09 Å and 3 K (2 at 3.28 and 1 at 3.39 Å)", "Se2": "2 U at 3.00 Å, 1 Ac at 3.10 Å and 3 K (1 at 3.29 and 2 at 3.38 Å)"}, "lowest_mixture_of_other_formulas": [{"formula": "KAcSe2", "space_group": "R-3m", "share_of_atoms": 0.5, "formation_energy_eV_per_atom": -2.096, "structure_is_by_analogy": true}, {"formula": "KUSe2", "space_group": "R-3m", "share_of_atoms": 0.5, "formation_energy_eV_per_atom": -1.63, "structure_is_from": "Alexandria"}], "energy_above_that_mixture_meV_per_atom": 13}, "notes_on_the_results": {"notes": ["Through its 6 Se, Ac shares edges with 2 Ac and 4 U. Through its 6 Se, U shares edges with 4 Ac and 2 U. That count leaves out K.", "The magnetic order is undecided, since the states that were compared may fill their orbitals differently.", "The gap depends on the magnetic order: on the k-points of the final runs in r²SCAN+rVV10, an order with opposed spins at +5.1 meV per U has a gap about 0.4 eV wider than the given order's.", "The band gap is indirect, from Γ to the zone-boundary point k = (0.5, 0.5, −0.5). Both edges of the gap belong to the majority spin. The least direct gap within one spin lies at Γ. r²SCAN puts the filled 5f levels of uranium too high and the empty ones too low, so the real gap may be much wider than r²SCAN's. Here k is in the reciprocal axes of the conventional cell.", "With spin–orbit coupling any gap is at most 0.05 eV."]}, "run_times": {"relaxation_and_ground_state": ["The learned potential PET-OMat, first guess at the structure, which DFT may not use (8 atoms): 8 s on 4 vCPUs (AMD EPYC).", "r²SCAN+rVV10 single point, 8 runs (8 atoms): from 39 s (50 k-points, light settings) to 2.9 min (60 k-points, spin-polarised, light settings) on 4 vCPUs (Intel Xeon), summing to 15 min.", "r²SCAN+rVV10 single point, 12 runs (spin-polarised): from 58 s (16 atoms, 3×3×3 k-mesh, light settings) to 5.7 min (16 atoms, 72 k-points) on 16 vCPUs (Intel Xeon), summing to 29 min.", "r²SCAN+rVV10 relaxation, 3 runs (spin-polarised): from 3.1 min (8 atoms, 80 k-points, 6 steps) to 9.6 min (16 atoms, 40 k-points, 4 steps) on 16 vCPUs (Intel Xeon), summing to 16 min.", "r²SCAN+rVV10 single point with band energies, 3 runs (8 atoms, 144 k-points, spin-polarised): from 78 s (bands at 11 k-points) to 2.1 min (bands at 162 k-points) on 16 vCPUs (Intel Xeon), summing to 4.8 min.", "r²SCAN+rVV10 single point with band energies (8 atoms, 50 k-points, bands at 12 k-points, spin-polarised): 3.5 min on 4 vCPUs (Intel Xeon).", "r²SCAN+rVV10+SOC single point with band energies (8 atoms, 50 k-points, bands at 12 k-points): 7.3 min on 16 vCPUs (Intel Xeon).", "Together these used 16 vCPU-hours."]}}